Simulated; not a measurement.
{"step": "Ti(NH2)Cl4* → Ti(NH)Cl4* + H*", "face": "TiN(100)", "about": "Part of a network of reactions for the thermal atomic layer deposition of TiN on itself. The slab was cut from the crystal at rev-vdW-DF2's lattice (a = 4.230 Å), and is 6.4 Å thick, with its lowest 50% of atoms held and N and Ti outermost. In rev-vdW-DF2 it had the lowest surface energy of 6 endings with the film's own formula, of 6 low-index faces that aren't polar, each in its smallest cell. In rev-vdW-DF2's tests of this slab with Cl, CO and an adatom, a finer k-mesh than the energies' moved an energy of adsorption by up to 0.03 eV (1.4%), a wider cell (where the site was the same) by 0.010 eV (0.5%), and more held layers by 0.12 eV (6.2%), where the percentages are of those energies' mean size. Its low work function can bring the program's warning of density in the vacuum, but 7.5 Å more vacuum moved the energies of NH₃, NH₂ and Br by under 0.001 eV (0.1% of their binding). Vibrations are taken on a rigid slab, so by the reduced mass the stretch of a bond to one of its N, other than H's, can be a quarter or more too low.", "method": "Plane-wave PAW DFT in our DFT code. rev-vdW-DF2 made the structures and vibrations, from starts that learned potentials proposed, and r²SCAN+rVV10, optB88-vdW and RPBE are single points on those structures. optB88-vdW is close kin to rev-vdW-DF2, so their agreement shows little, and RPBE has no dispersion, so it binds large fragments too weakly. A star marks what is adsorbed. Each fragment is alone in its cell on a clean face, where a film that grows is crowded and rough. Energies are electronic, with no zero-point energy unless they say so. The slab is Ti48N48, with its lowest 48 atoms held, in a cell of 1.07 nm² by 25 Å, with a dipole correction. Its k-mesh is 2×2 shifted for structures and 3×3 for energies, which are extrapolated from a Gaussian smearing of 0.2 eV. Each energy had a search for lower electronic states. rev-vdW-DF2's also tested for a magnet, and the other methods have spin only where it found one. Wavenumbers are with the slab held still, so by the reduced mass the stretch of a bond to one of its atoms is too low, by up to about half where that atom is much the lighter. Reactants and products are each at their lowest found, and apart, from runs that aren't among those timed here. Atoms count as bonded within 1.22 times the sum of their covalent radii plus 0.1 Å, and hollows of different stacking aren't told apart.", "search": "The learned potential PET-MAD began 18 scans and 40 guesses with the bonds half made, and refined the lowest, which it also tried at 24 other places. Another learned potential climbed from 32 copies of the lowest tops. DFT tried 1 of the lowest paths, and a lower one may exist. Moves between sites and conformers are taken to be faster than the step. One calculator jumped between all these structures, which is the likely cause of any warning on its trajectory's energy.", "known_errors": ["Against 15 barriers of small molecules on Ru, Rh, Ir and NiAl, derived from measurements (three are those of functionals that match molecular beams, one of them RPBE), the mean absolute error was 0.41 eV (46% of the mean size) in rev-vdW-DF2, 0.50 (55%) in r²SCAN+rVV10, 0.35 (39%) in optB88-vdW and 0.16 (18%) in RPBE. On average rev-vdW-DF2 put the 7 from the gas 0.56 eV (77%) too low, the 5 splittings on the surface 0.29 eV (31%) too low and the 3 recombinations 0.28 eV (22%) too high. In rev-vdW-DF2, 29 differences between them of over 0.2 eV (0.87 on average) were 58% off, and 86% had the right sign. So rev-vdW-DF2 missed our pass mark (0.2 eV and 25%, with differences under 50% off and 85% right in sign). RPBE met it. Trends between faces are barely tested. No measured case had a halogen, a precursor or a large ligand, or was on Mo or a silicide.", "In all 26 whole reactions that were checked against tabulated enthalpies (of metal halides, carbonyls and RuO₄), all four methods put the way from the gaseous precursor to the film too far uphill, by a mean 1.6 to 1.9 eV a molecule (47% to 57% of the mean size). Their spread doesn't show this error, and how it's shared among the steps is unknown.", "A random 162 steps were searched again on PET-MAD alone, about three times as hard and from another seed. In rev-vdW-DF2 its top was over 0.1 eV lower (about 14% of a typical barrier) in 24, and that much higher in 11. Only 10 of the lower ones were converged saddles that lead to the products, and those were at most 0.5 eV lower.", "As a test of the program alone, VASP made r²SCAN+rVV10 single points on the same structures for 1099 steps of smaller fragments without spin. Its barriers differed from our DFT code's by a mean 0.004 eV (0.6% of their mean size), and by at most 0.03."], "outcome": "The top is a saddle that was converged on DFT's forces, with a negative curvature along its mode. DFT relaxations from its two sides gave the structures before and after it. Those could stop at 0.05 eV/Å, so either may be a shelf and no true minimum.", "top_above_the_reactants_eV": {"rev-vdW-DF2": 1.31, "r²SCAN+rVV10": 1.36, "optB88-vdW": 1.37, "RPBE": 1.39, "range": "0.08 eV, 6% of their mean size (0.06 eV without RPBE)"}, "reaction_energy_eV": {"rev-vdW-DF2": 0.88, "r²SCAN+rVV10": 0.74, "optB88-vdW": 0.77, "RPBE": 0.8, "range": "0.14 eV, 18% of their mean size (0.14 eV without RPBE)", "signs": "agree"}, "rates": {"about": "By transition-state theory, at kT/h over the highest in free energy of the top and the two sides, with no tunnelling, diffusion or count of equivalent paths. Where two fragments meet, a constant is per site, and is to be multiplied by both coverages. The adsorbate's atoms vibrate harmonically on a rigid slab, with imaginary modes and those under 50 cm⁻¹ raised to that, which understates the entropy of what is loosely bound.", "°C": [200, 300, 400], "forward": {"rev-vdW-DF2_zero_point_change_to_the_top_eV": -0.16, "rev-vdW-DF2_prefactor_over_the_top_at_300_°C_per_s": "4.5e+12", "log10_rate_constant_per_s": {"rev-vdW-DF2": [0.4, 2.5, 4.1], "r²SCAN+rVV10": [-0.1, 2.1, 3.7], "optB88-vdW": [-0.3, 2.0, 3.6], "RPBE": [-0.5, 1.8, 3.5], "range": [0.9, 0.7, 0.6], "range_without_RPBE": [0.7, 0.5, 0.5]}}, "backward": {"rev-vdW-DF2_zero_point_change_to_the_top_eV": 0.03, "rev-vdW-DF2_prefactor_over_the_top_at_300_°C_per_s": "3.2e+12", "log10_rate_constant_per_s": {"rev-vdW-DF2": [7.7, 8.5, 9.1], "r²SCAN+rVV10": [5.7, 6.8, 7.7], "optB88-vdW": [5.9, 7.0, 7.8], "RPBE": [5.9, 7.1, 7.9], "range": [2.0, 1.7, 1.4], "range_without_RPBE": [2.0, 1.7, 1.4]}}}, "in_rev-vdW-DF2": {"apart": {"Ti(NH2)Cl4*": "Ti to 1 N and 4 Ti; Cl to 1 Ti (×3); N to 1 Ti", "Ti(NH)Cl4*": "Ti to 1 N and 4 Ti; Cl to 1 Ti (×3); N to 1 Ti", "H*": "H to 1 Ti"}, "along_the_path": {"before": {"eV_against_the_top_on_the_structures_mesh": -1.3, "parting_N6–H7_Å": 1.02, "bonded": "Ti to 1 N and 4 Ti; Cl to 1 Ti (×3); N to 1 Ti"}, "top": {"eV_against_the_top_on_the_structures_mesh": 0.0, "parting_N6–H7_Å": 1.42, "bonded": "Ti to 1 N and 4 Ti; Cl to 1 Ti (×3); N to 1 Ti; H to 1 N and 1 Ti"}, "after": {"eV_against_the_top_on_the_structures_mesh": -0.28, "parting_N6–H7_Å": 2.17, "bonded": "Ti to 1 N and 4 Ti; Cl to 1 Ti (×3); N to 1 Ti; H to 1 N"}}, "at_the_top": {"bonds_to_the_slab_Å": {"Ti1–N(s)": [2.18], "Ti1–Ti(s)": [3.05, 3.17, 3.24, 3.31], "Cl2–Ti(s)": [2.44], "Cl3–Ti(s)": [2.44], "Cl5–Ti(s)": [2.45], "N6–Ti(s)": [2.05], "H7–N(s)": [1.26], "H7–Ti(s)": [2.05]}, "own_bonds_Å": {"Ti1–Cl2": 2.43, "Ti1–Cl3": 2.57, "Ti1–Cl4": 2.27, "Ti1–Cl5": 2.44, "Ti1–N6": 1.91, "N6–H8": 1.02}, "bader_charge_e": -1.06, "bader_charges_e": {"Ti1": 1.91, "Cl2": -0.63, "Cl3": -0.66, "Cl4": -0.55, "Cl5": -0.63, "N6": -1.29, "H7": 0.42, "H8": 0.38}, "work_function_eV": {"clean": 3.17, "with_it": 5.23}, "d_band_centre_of_the_bonded_atoms_when_clean_eV": 0.79, "largest_move_of_a_slab_atom_Å": 0.21, "wavenumbers_cm-1": "1374i 72 80 87 103 137 146 152 176 191 232 235 242 262 295 337 373 500 577 627 714 1129 1421 3407", "structure_Å": "Ti1 0.00 0.00 2.31; Cl2 0.37 -2.40 2.42; Cl3 -2.50 -0.59 2.44; Cl4 0.24 0.04 4.57; Cl5 -0.84 2.29 2.40; N6 1.75 0.68 1.96; H7 1.60 1.83 1.14; H8 2.45 0.83 2.69; Ti(s) -0.70 2.02 -0.03; Ti(s) 1.97 0.17 -0.01; Ti(s) -2.31 -0.55 0.01; Ti(s) 0.22 -2.25 -0.01; N(s) -0.18 -0.10 0.14; N(s) 1.48 2.43 0.04"}}, "run_times": ["a search for a fragment's poses with the learned potential PET-MAD (104 atoms): 506 s on 16 vCPUs (AMD EPYC).", "a search for a step's saddles with the learned potential PET-MAD (104 atoms): 882 s on 16 vCPUs (Intel Xeon).", "rev-vdW-DF2 search for a saddle and its ends in our DFT code, with the learned potential PET-MAD choosing the steps (104 atoms): 752 s on 16 vCPUs (Intel Xeon).", "rev-vdW-DF2 relaxation of a slab in our DFT code (96 atoms): 72 s on 16 vCPUs (Intel Xeon).", "rev-vdW-DF2 single point on a slab in our DFT code, with a search for lower electronic states, 3 runs (96 to 104 atoms): 53 to 1,195 s each on 16 vCPUs (AMD EPYC, Intel Xeon).", "r²SCAN+rVV10 single point on a slab in our DFT code, with a search for lower electronic states, 2 runs (96 to 104 atoms): 141 to 374 s each on 16 vCPUs (AMD EPYC, Intel Xeon).", "optB88-vdW single point on a slab in our DFT code, with a search for lower electronic states, 2 runs (96 to 104 atoms): 53 to 172 s each on 16 vCPUs (AMD EPYC, Intel Xeon).", "RPBE single point on a slab in our DFT code, with a search for lower electronic states, 2 runs (96 to 104 atoms): 60 to 125 s each on 16 vCPUs (AMD EPYC, Intel Xeon).", "searches for saddles and their ends with a learned potential, and not DFT (104 atoms): 23 s on one shared H100.", "rev-vdW-DF2 force constants of an adsorbate by finite differences in our DFT code, 2 runs (104 atoms): 311 to 1,583 s each on 16 vCPUs (AMD EPYC, Intel Xeon)."]}